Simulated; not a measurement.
{"material": "amorphous SiO₂/largely crystalline HfO₂ with an oxide layer of 50% Mg and 50% Sc, at 10.9×10¹⁴ cations/cm²", "family": "thinner and thicker dipole layers between amorphous silica and largely crystalline hafnia", "design": {"dopant": "Sc", "codopant": "Mg", "share": 50, "cations": 12}, "added_cations_1e14_per_cm2": {"Mg": 5.44, "Sc": 5.44}, "method": "Learned potentials made this structure. NEP89 quenched the two films, and PET-MAD relaxed them, and then, with every mass set to 25 u, melted the middle of the stack at 5000 K, held it at 3200 K for 4.5 ps, cooled it to 1400 K in 9 ps and then to 100 K, and relaxed it. r²SCAN at 500 eV (PAW, Γ point, dipole correction) then relaxed it for up to 12 steps, towards 0.12 eV/Å. Atoms tagged 0 stayed where the potentials put them, and those tagged 2 moved as one body. The undoped stacks' and crystalline oxides' values were calculated beforehand in the DFT code, with the same PAW files. A threshold shift is the vacuum step of a blank, which is the same stack with a layer of HfO₂, less this stack's. The blank's layer has as many cations as this one. What HSE06 adds to the blank is taken from a blank with eight. No cell was tested for whether bonds still join the silica to the hafnia.", "check_against_measurements": "At this dose the method failed its check. With La, Al and Y, mean shifts from the blank were 0.37 V off, where predicting no shift gives 0.29, though the three came out in the measured order. From the stack with no layer, which wasn't the check's zero, they were 0.20 V off. The measured values were interpolated or scaled from other doses, and the other elements and quantities are unchecked at this one. Measured with Mg alone, in other stacks: −0.2 V (Ritzenthaler et al., ICICDT 2015) and −0.5 V (Sato et al., VLSI Symposium 2008), both at unknown doses. Measured with Sc alone, in other stacks: −0.05 V for a whole film of its oxide, with fixed charge taken out (Adachi et al., ECS Transactions 11(4), 157, 2007).", "limits": "There is no silicon channel, gate metal or fixed charge, and the layer was put at the interface by hand. The potentials have no explicit long-range electrostatics. PET-MAD's energies favour large dipoles more than r²SCAN's do, so it probably exaggerates differences between layers. The slab's free faces can set its gap. The melt's height is fixed by an assumed volume for each oxide, which the added thickness mostly repeats.", "note": "This is one small glass. Its step scatters from glass to glass by 0.6 to 1.2 V, depending on the layer, so only the mean of many is a prediction. A state's shares are as the DFT code divides it among the atoms, and another division would give other shares.", "zero_of_the_shifts": "The blank only adds HfO₂ to HfO₂, which should shift nothing, yet its vacuum step lies 0.41 ± 0.05 V from that of the stack with no layer, for an unknown cause. So the zero of these shifts is unsure by about that much, and those from the blank were mostly more negative than the measured ones.", "threshold_shift_of_all_cells_V": {"mean": -0.558, "standard_error": 0.078, "cells": 127, "mean_from_the_stack_with_no_layer": -0.146}, "r2SCAN": {"vacuum_step_hafnia_less_silica_eV": -1.287, "slab_gap_eV": 4.288, "highest_filled_state_shares": {"Si": 0.0, "O": 0.95, "Hf": 0.05, "Mg": 0.0, "Sc": 0.0}, "lowest_empty_state_shares": {"Si": 0.0, "O": 0.44, "Hf": 0.52, "Mg": 0.01, "Sc": 0.03}, "threshold_shift_V": -0.963, "largest_force_left_eV_per_angstrom": 0.089, "dopants": {"Mg": {"effective_coordination_number": 3.84, "oxygen_bond_angstrom": 2.011, "share_of_its_oxygens_on_Si": 0.84, "share_of_its_oxygens_on_Hf": 0.21}, "Sc": {"effective_coordination_number": 4.76, "oxygen_bond_angstrom": 2.073, "share_of_its_oxygens_on_Si": 0.58, "share_of_its_oxygens_on_Hf": 0.42}}, "Si_O_Si_bridges": 36, "oxygens_on_one_Si": 24, "O_O_bonds": 0}, "structure_from_the_learned_potentials": {"cell_angstrom": [10.5, 10.5, 29.0], "elements": "Si O O O O Si Si O O O Si O Si O O Si Si O Si Si O O O O O O O Si O O Si O O O O O O O Si O Si Si O O Si O Si O O O O Si O O O O Si O O O Si O O Si O O Si O O Si Si Si O Hf Hf O O O O O O O O Hf O Hf O O O O O Hf O Hf O Hf O O O O O Hf Hf O O Hf Hf O O O O O Hf Hf O O O O Hf Hf O O O O Hf Hf O O O O Hf Hf O O Hf Hf O Hf Hf O O O Hf O Mg O Mg Mg Mg O O O O O Sc Sc O Sc O O O O O Mg Sc O O Sc O Sc Mg", "tags": "000001011011011100101010101100101100001101100101011011011110000110100100221222121111112221212121122121112212111222111122122112111222222112212211111111111111111111111111111", "positions_angstrom": [[2.89, 8.423, 5.713], [7.888, 6.806, 6.062], [8.286, 2.009, 7.04], [9.665, 8.575, 5.565], [4.387, 8.602, 5.138], [10.493, 0.926, 12.889], [6.776, 9.222, 8.595], [4.296, 3.799, 9.532], [4.377, 4.78, 12.557], [8.072, 8.752, 7.731], [4.235, 0.689, 16.582], [10.272, 4.479, 10.363], [1.938, 3.24, 6.78], [6.729, 10.402, 9.619], [5.708, 0.903, 15.872], [9.425, 5.687, 9.813], [1.843, 8.073, 8.254], [3.144, 2.26, 6.301], [0.521, 8.437, 10.546], [1.388, 6.0, 6.255], [5.963, 2.147, 10.532], [4.971, 0.527, 5.548], [4.096, 2.18, 17.311], [1.742, 9.541, 5.356], [7.956, 5.835, 10.563], [8.966, 5.626, 8.25], [10.142, 7.15, 10.146], [9.327, 5.768, 14.392], [0.643, 9.047, 7.713], [0.4, 2.81, 6.476], [9.91, 0.828, 10.075], [2.182, 4.626, 6.017], [6.411, 0.246, 12.294], [1.485, 0.611, 13.433], [7.006, 9.18, 5.303], [5.868, 2.868, 5.992], [1.496, 6.551, 7.787], [10.315, 5.756, 5.958], [6.431, 8.002, 15.753], [6.501, 7.874, 9.5], [8.16, 8.385, 6.137], [6.91, 0.871, 10.9], [3.908, 2.274, 13.301], [10.125, 0.452, 6.086], [8.85, 5.644, 6.626], [10.088, 9.711, 10.16], [0.329, 9.528, 6.175], [1.97, 8.414, 9.806], [4.987, 1.571, 8.052], [0.313, 1.366, 11.321], [2.379, 3.452, 11.238], [9.874, 1.693, 7.057], [8.457, 1.3, 10.64], [7.855, 8.213, 11.825], [2.157, 7.042, 5.278], [10.009, 2.328, 13.626], [7.107, 7.166, 10.831], [2.708, 5.69, 10.001], [7.414, 9.271, 15.711], [5.635, 9.435, 7.468], [4.702, 1.822, 6.459], [6.578, 3.609, 8.354], [3.113, 8.473, 7.33], [3.266, 3.611, 12.674], [10.192, 4.775, 15.408], [1.97, 3.516, 8.365], [2.674, 4.134, 9.707], [10.328, 1.296, 8.542], [8.047, 4.34, 6.162], [5.448, 2.738, 9.124], [7.188, 3.207, 6.884], [5.518, 9.542, 5.855], [3.377, 2.227, 22.034], [10.376, 0.757, 23.428], [2.825, 8.158, 16.752], [6.872, 2.227, 22.039], [5.121, 4.714, 23.804], [5.127, 7.155, 23.855], [9.441, 8.102, 17.761], [5.128, 9.964, 23.8], [9.594, 10.136, 13.278], [5.143, 8.959, 20.241], [8.619, 8.461, 20.224], [3.413, 9.743, 19.625], [4.65, 0.93, 19.818], [10.234, 4.429, 19.601], [10.373, 4.755, 21.847], [10.371, 7.478, 22.042], [10.381, 10.006, 21.843], [6.001, 6.327, 19.219], [1.629, 9.961, 23.798], [4.925, 5.882, 17.31], [3.374, 4.755, 21.849], [2.773, 5.873, 19.87], [10.374, 2.229, 22.041], [7.654, 7.478, 18.674], [1.724, 8.752, 20.258], [3.374, 7.476, 22.045], [8.622, 4.714, 23.803], [3.928, 9.953, 17.602], [6.879, 7.474, 22.036], [9.758, 2.742, 15.568], [0.613, 1.27, 17.904], [0.924, 6.096, 19.428], [1.628, 1.903, 23.851], [3.377, 0.757, 23.426], [3.572, 2.665, 19.298], [8.62, 7.159, 23.862], [6.2, 4.254, 17.834], [5.217, 4.764, 15.531], [6.994, 1.479, 18.47], [3.38, 10.001, 21.844], [6.875, 6.008, 23.431], [8.623, 3.344, 22.33], [8.566, 3.43, 20.271], [1.201, 9.321, 17.623], [3.385, 7.437, 18.66], [10.281, 3.088, 18.084], [6.873, 0.759, 23.43], [8.624, 8.594, 22.327], [7.855, 2.444, 15.955], [1.622, 4.711, 23.803], [8.628, 9.967, 23.795], [6.965, 9.404, 18.308], [6.903, 4.5, 19.685], [1.624, 8.592, 22.327], [2.226, 1.079, 19.096], [9.794, 0.606, 16.338], [3.605, 4.696, 18.515], [5.122, 1.907, 23.857], [5.123, 3.346, 22.329], [5.127, 8.592, 22.328], [1.618, 7.153, 23.857], [6.875, 10.004, 21.846], [10.37, 6.007, 23.433], [6.484, 0.111, 19.804], [1.811, 3.67, 20.138], [1.625, 3.345, 22.327], [3.371, 6.006, 23.434], [9.884, 0.313, 19.086], [8.622, 1.907, 23.856], [6.876, 4.752, 21.848], [10.405, 8.976, 19.385], [5.185, 3.468, 20.264], [5.992, 8.726, 12.691], [5.78, 6.81, 11.715], [0.453, 4.255, 12.144], [4.898, 0.638, 13.631], [2.322, 1.933, 14.556], [7.856, 5.122, 14.181], [1.259, 2.541, 16.085], [4.836, 7.906, 16.269], [10.1, 5.896, 12.973], [2.027, 3.96, 13.71], [5.973, 5.551, 13.796], [9.512, 8.15, 12.948], [8.619, 5.674, 19.139], [2.301, 9.297, 13.505], [3.296, 0.419, 15.311], [9.368, 7.372, 14.857], [6.928, 6.836, 16.801], [6.27, 7.476, 14.223], [2.85, 6.172, 16.372], [4.341, 5.854, 10.919], [7.612, 0.446, 16.88], [1.527, 8.471, 15.18], [4.179, 9.351, 13.148], [10.168, 8.946, 16.107], [0.897, 8.445, 12.127], [5.995, 3.016, 16.395], [1.742, 4.732, 15.578]]}, "structure_after_r2SCAN": {"cell_angstrom": [10.5, 10.5, 29.0], "elements": "Si O O O O Si Si O O O Si O Si O O Si Si O Si Si O O O O O O O Si O O Si O O O O O O O Si O Si Si O O Si O Si O O O O Si O O O O Si O O O Si O O Si O O Si O O Si Si Si O Hf Hf O O O O O O O O Hf O Hf O O O O O Hf O Hf O Hf O O O O O Hf Hf O O Hf Hf O O O O O Hf Hf O O O O Hf Hf O O O O Hf Hf O O O O Hf Hf O O Hf Hf O Hf Hf O O O Hf O Mg O Mg Mg Mg O O O O O Sc Sc O Sc O O O O O Mg Sc O O Sc O Sc Mg", "tags": "000001011011011100101010101100101100001101100101011011011110000110100100221222121111112221212121122121112212111222111122122112111222222112212211111111111111111111111111111", "positions_angstrom": [[2.89, 8.423, 5.713], [7.888, 6.806, 6.062], [8.286, 2.009, 7.04], [9.665, 8.575, 5.565], [4.387, 8.602, 5.138], [10.353, 1.148, 12.868], [6.776, 9.222, 8.595], [4.293, 3.882, 9.472], [4.358, 4.75, 12.453], [8.072, 8.752, 7.731], [3.974, 0.873, 16.47], [10.287, 4.549, 10.378], [1.938, 3.24, 6.78], [6.672, 10.382, 9.638], [5.367, 1.096, 15.629], [9.431, 5.745, 9.811], [1.843, 8.073, 8.254], [3.144, 2.26, 6.301], [0.521, 8.503, 10.526], [1.388, 6.0, 6.255], [5.895, 2.178, 10.514], [4.971, 0.527, 5.548], [3.774, 2.399, 17.101], [1.742, 9.541, 5.356], [7.967, 5.887, 10.562], [8.966, 5.626, 8.25], [10.135, 7.221, 10.117], [9.167, 6.014, 14.303], [0.643, 9.047, 7.713], [0.4, 2.81, 6.476], [9.863, 0.875, 10.056], [2.182, 4.626, 6.017], [6.397, 0.335, 12.271], [1.341, 0.856, 13.4], [7.006, 9.18, 5.303], [5.868, 2.868, 5.992], [1.496, 6.551, 7.787], [10.315, 5.756, 5.958], [6.154, 8.239, 15.53], [6.474, 7.853, 9.444], [8.16, 8.385, 6.137], [6.867, 0.917, 10.857], [3.778, 2.366, 13.411], [10.125, 0.452, 6.086], [8.85, 5.644, 6.626], [10.045, 9.761, 10.168], [0.329, 9.528, 6.175], [1.97, 8.453, 9.798], [4.987, 1.571, 8.052], [0.208, 1.483, 11.291], [2.407, 3.356, 11.185], [9.874, 1.693, 7.057], [8.39, 1.364, 10.543], [7.734, 8.304, 11.765], [2.157, 7.042, 5.278], [9.856, 2.59, 13.518], [7.065, 7.185, 10.799], [2.656, 5.68, 10.04], [7.083, 9.537, 15.412], [5.635, 9.435, 7.468], [4.702, 1.822, 6.459], [6.578, 3.609, 8.354], [3.113, 8.473, 7.33], [3.189, 3.653, 12.637], [10.063, 5.062, 15.327], [1.97, 3.516, 8.365], [2.628, 4.131, 9.717], [10.328, 1.296, 8.542], [8.047, 4.34, 6.162], [5.416, 2.77, 9.1], [7.188, 3.207, 6.884], [5.518, 9.542, 5.855], [3.014, 2.617, 21.837], [10.014, 1.146, 23.23], [2.604, 8.534, 16.6], [6.51, 2.616, 21.841], [4.759, 5.104, 23.606], [4.765, 7.545, 23.657], [9.151, 8.481, 17.541], [4.766, 10.353, 23.603], [9.488, 10.333, 13.281], [4.813, 9.346, 20.047], [8.264, 8.809, 20.019], [3.041, 10.126, 19.497], [4.325, 1.319, 19.687], [9.878, 4.719, 19.342], [10.011, 5.144, 21.65], [10.008, 7.868, 21.844], [10.019, 10.396, 21.645], [5.683, 6.708, 18.997], [1.267, 10.351, 23.601], [4.642, 6.14, 17.056], [3.011, 5.145, 21.651], [2.394, 6.176, 19.626], [10.012, 2.619, 21.843], [7.364, 7.799, 18.441], [1.341, 9.124, 20.07], [3.012, 7.866, 21.847], [8.26, 5.104, 23.605], [3.786, 10.21, 17.581], [6.516, 7.864, 21.838], [9.469, 3.062, 15.484], [0.338, 1.516, 17.686], [0.554, 6.396, 19.165], [1.266, 2.292, 23.653], [3.015, 1.146, 23.228], [3.254, 3.0, 19.097], [8.258, 7.548, 23.664], [5.891, 4.55, 17.698], [4.979, 4.951, 15.392], [6.472, 1.782, 18.087], [3.018, 10.39, 21.646], [6.512, 6.398, 23.234], [8.26, 3.734, 22.132], [8.203, 3.779, 20.065], [0.908, 9.797, 17.44], [2.975, 7.778, 18.494], [9.888, 3.373, 17.812], [6.511, 1.148, 23.232], [8.262, 8.984, 22.129], [7.559, 2.654, 15.726], [1.26, 5.1, 23.605], [8.266, 10.357, 23.597], [6.683, 9.729, 18.076], [6.555, 4.908, 19.521], [1.262, 8.982, 22.129], [1.906, 1.414, 18.953], [9.483, 0.894, 16.134], [3.264, 5.001, 18.272], [4.76, 2.297, 23.66], [4.761, 3.736, 22.132], [4.765, 8.982, 22.13], [1.256, 7.543, 23.659], [6.513, 10.394, 21.648], [10.007, 6.396, 23.235], [6.122, 0.431, 19.556], [1.455, 4.013, 19.922], [1.263, 3.734, 22.13], [3.009, 6.396, 23.237], [9.502, 0.679, 18.873], [8.26, 2.297, 23.659], [6.513, 5.142, 21.65], [10.038, 9.351, 19.188], [4.818, 3.874, 20.075], [5.831, 8.842, 12.555], [5.722, 6.784, 11.623], [0.277, 4.352, 12.222], [4.938, 0.809, 13.571], [2.169, 2.089, 14.592], [7.746, 5.257, 14.124], [0.996, 2.739, 15.984], [4.585, 8.232, 16.088], [9.976, 6.104, 12.904], [1.927, 4.13, 13.601], [5.844, 5.638, 13.679], [9.418, 8.356, 12.835], [8.298, 6.009, 18.918], [2.201, 9.564, 13.476], [2.896, 0.381, 15.376], [9.121, 7.619, 14.717], [6.669, 7.107, 16.593], [6.004, 7.58, 14.064], [2.68, 6.513, 16.163], [4.416, 5.708, 10.74], [7.333, 0.661, 16.621], [1.25, 8.677, 15.057], [4.078, 9.593, 13.086], [9.95, 9.285, 15.874], [0.855, 8.598, 12.108], [5.754, 3.165, 16.382], [1.594, 5.036, 15.403]]}, "run_times": ["melt and quench of 2 cells with the learned potential PET-MAD, 64 runs (171 atoms): 2,186 to 6,576 s each on 4 vCPUs (AMD EPYC, Intel Xeon).", "r²SCAN relaxation, 127 runs (171 atoms): 106 to 808 s each on 16 vCPUs (AMD EPYC, Intel Xeon).", "HSE06 single point, 4 runs (171 atoms): 643 to 748 s each on 16 vCPUs (AMD EPYC)."]}